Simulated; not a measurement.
{"material": "amorphous SiO₂/largely crystalline HfO₂ with an oxide layer of 75% Ba and 25% Sr", "family": "dipole layers between amorphous silica and largely crystalline hafnia", "design": {"dopant": "Sr", "codopant": "Ba", "share": 75}, "added_cations_1e14_per_cm2": {"Ba": 5.44, "Sr": 1.81}, "method": "Learned potentials made this structure. NEP89 quenched the two films, and PET-MAD relaxed them, and then, with every mass set to 25 u, melted the middle of the stack at 5000 K, held it at 3200 K for 4.5 ps, cooled it to 1400 K in 9 ps and then to 100 K, and relaxed it. r²SCAN at 500 eV (PAW, Γ point, dipole correction) then relaxed it for up to 12 steps, towards 0.12 eV/Å. Atoms tagged 0 stayed where the potentials put them, and those tagged 2 moved as one body. The undoped stacks' and crystalline oxides' values were calculated beforehand in the DFT code, with the same PAW files. A threshold shift is the vacuum step of a blank, which is the same stack with a layer of HfO₂, less this stack's.", "check_against_measurements": "This method missed its check: for six elements, differences between mean shifts were 0.32 V off, where 0.25 was allowed and predicting no change gives 0.44. That supports a large change's direction, and not its size. The other quantities are unchecked. No measured shift was compared for Ba. Measured with Sr alone, in other stacks: the most negative of five caps of unknown dose (Kirsch et al., Applied Physics Letters, 2008), whose shifts were 0.25 to 0.6 V in size (Sivasubramani et al., VLSI Symposium 2007).", "limits": "There is no silicon channel, gate metal or fixed charge, and the layer was put at the interface by hand. The potentials have no explicit long-range electrostatics. PET-MAD's energies favour large dipoles more than r²SCAN's do, so it probably exaggerates differences between layers. The slab's free faces can set its gap. The melt's height is fixed by an assumed volume for each oxide, which the added thickness mostly repeats.", "note": "This is one small glass. Its step scatters from glass to glass by 0.6 to 1.2 V, depending on the layer, so only the mean of many is a prediction. A state's shares are as the DFT code divides it among the atoms, and another division would give other shares.", "zero_of_the_shifts": "The blank only adds HfO₂ to HfO₂, which should shift nothing, yet its vacuum step lies 0.26 ± 0.05 V from that of the stack with no layer, for an unknown cause. So the zero of these shifts is unsure by about that much, and those from the blank were mostly more negative than the measured ones.", "threshold_shift_of_all_cells_V": {"mean": -1.369, "standard_error": 0.078, "cells": 128, "mean_from_the_stack_with_no_layer": -1.104}, "r2SCAN": {"vacuum_step_hafnia_less_silica_eV": -0.772, "slab_gap_eV": 4.22, "highest_filled_state_shares": {"O": 0.94, "Si": 0.04, "Hf": 0.0, "Ba": 0.02, "Sr": 0.0}, "lowest_empty_state_shares": {"O": 0.51, "Si": 0.05, "Hf": 0.03, "Ba": 0.34, "Sr": 0.06}, "threshold_shift_V": -0.255, "largest_force_left_eV_per_angstrom": 0.684, "dopants": {"Ba": {"effective_coordination_number": 4.95, "oxygen_bond_angstrom": 2.708, "share_of_its_oxygens_on_Si": 0.77, "share_of_its_oxygens_on_Hf": 0.35}, "Sr": {"effective_coordination_number": 5.26, "oxygen_bond_angstrom": 2.542, "share_of_its_oxygens_on_Si": 0.83, "share_of_its_oxygens_on_Hf": 0.25}}, "Si_O_Si_bridges": 40, "oxygens_on_one_Si": 16, "O_O_bonds": 0}, "structure_from_the_learned_potentials": {"cell_angstrom": [10.5, 10.5, 30.0], "elements": "O Si O Si O O O O O O Si O Si O O O O Si O Si O O O Si O O Si O O O O Si Si Si O O Si O Si O O O O O O O Si Si Si O Si O Si Si O Si O O O O Si O Si Si O O O O O O Si O O Hf O O O O O O O Hf O O Hf O O Hf Hf Hf Hf O O O O O Hf O O O O O Hf O Hf Hf Hf O Hf O Hf Hf O O O Hf O Hf Hf O O O O Hf O O O O O O Hf O O Hf O O Hf O O Hf Hf O O O O O Ba O Ba O Ba Ba O O Sr O Ba Sr O Ba", "tags": "1000110001011011010110111001100111110001110011100010011110000100000001001121121222111222111222112121122121211221121121122122122221122211211222111111111111111111", "positions_angstrom": [[0.624, 3.606, 10.134], [8.499, 0.38, 6.657], [6.005, 5.307, 8.249], [9.253, 5.872, 7.192], [6.448, 8.867, 9.51], [6.869, 3.677, 10.212], [2.183, 1.842, 8.438], [8.112, 10.235, 8.1], [0.698, 2.908, 6.518], [8.996, 8.542, 10.466], [9.8, 2.844, 7.365], [10.21, 6.008, 10.727], [1.031, 2.088, 9.599], [5.594, 0.103, 7.631], [3.911, 3.825, 12.467], [4.357, 8.984, 12.057], [1.512, 9.627, 8.106], [7.361, 8.321, 10.708], [10.091, 1.973, 8.701], [9.117, 6.944, 10.059], [4.301, 4.161, 9.907], [7.318, 10.379, 5.645], [6.507, 0.863, 10.041], [3.764, 4.881, 11.284], [5.65, 0.239, 13.442], [7.854, 5.862, 6.36], [1.434, 7.113, 6.343], [2.173, 7.686, 12.581], [2.857, 8.256, 10.069], [1.994, 0.681, 6.077], [9.397, 4.352, 7.731], [1.531, 7.744, 14.088], [2.639, 9.737, 16.176], [0.763, 4.843, 11.158], [1.376, 6.132, 14.538], [5.756, 8.165, 14.358], [5.011, 2.874, 6.442], [5.503, 6.865, 6.142], [4.252, 7.87, 6.15], [7.588, 6.659, 10.695], [4.378, 6.422, 11.547], [4.114, 9.548, 16.954], [9.069, 6.907, 8.456], [4.816, 9.271, 5.434], [0.165, 8.5, 14.285], [2.246, 5.396, 10.965], [6.254, 3.88, 16.267], [2.5, 8.381, 8.498], [2.096, 2.129, 6.833], [8.59, 2.023, 6.635], [3.399, 7.769, 11.54], [5.71, 4.23, 5.861], [5.738, 3.947, 9.126], [0.235, 4.899, 14.255], [6.298, 5.2, 15.324], [5.633, 9.184, 13.114], [0.427, 4.378, 12.662], [1.685, 7.072, 7.962], [0.053, 6.23, 6.224], [9.991, 10.393, 6.351], [1.025, 9.971, 6.576], [7.562, 3.734, 17.256], [6.66, 10.376, 8.813], [6.28, 5.552, 6.648], [3.852, 8.416, 7.617], [5.303, 1.534, 5.56], [3.381, 3.003, 6.408], [5.571, 2.79, 7.987], [1.128, 8.597, 5.748], [2.676, 8.405, 15.122], [5.718, 0.02, 6.008], [2.946, 6.941, 5.657], [2.701, 3.015, 18.867], [8.072, 9.442, 18.903], [6.351, 9.282, 22.746], [6.335, 5.272, 19.063], [1.072, 7.954, 20.677], [6.348, 4.035, 22.748], [9.905, 5.528, 18.842], [8.101, 3.709, 24.558], [8.101, 8.96, 24.559], [4.599, 5.149, 23.041], [2.852, 8.201, 18.898], [9.879, 0.28, 18.871], [9.84, 1.559, 20.394], [9.85, 9.283, 22.743], [1.107, 1.267, 24.506], [8.099, 10.398, 23.033], [1.087, 4.183, 19.347], [2.839, 1.591, 20.412], [8.242, 4.276, 19.05], [9.853, 1.308, 22.552], [4.601, 1.267, 24.505], [2.847, 4.036, 22.748], [4.834, 4.166, 17.15], [2.508, 0.689, 15.499], [4.601, 10.397, 23.034], [1.061, 0.201, 20.865], [1.098, 3.707, 24.566], [8.145, 9.609, 16.951], [0.66, 3.665, 15.207], [6.35, 6.559, 22.556], [2.849, 7.813, 24.138], [8.188, 5.42, 20.867], [2.849, 2.56, 24.133], [4.401, 4.284, 19.108], [9.85, 2.562, 24.134], [9.998, 2.989, 18.781], [1.113, 9.404, 19.168], [1.096, 8.96, 24.56], [1.1, 5.147, 23.041], [9.803, 6.886, 20.418], [4.607, 0.161, 20.887], [2.852, 1.313, 22.546], [8.113, 0.176, 20.84], [2.838, 6.869, 20.456], [4.596, 3.707, 24.562], [6.329, 6.822, 20.392], [4.526, 9.412, 19.132], [9.853, 4.032, 22.747], [8.093, 1.27, 24.503], [1.086, 5.43, 20.918], [1.106, 6.519, 24.51], [1.099, 10.399, 23.033], [8.034, 7.942, 20.486], [2.854, 6.563, 22.554], [2.848, 9.287, 22.751], [9.85, 6.559, 22.556], [8.102, 6.519, 24.511], [9.864, 8.242, 18.813], [6.364, 1.372, 20.472], [6.348, 1.309, 22.547], [4.601, 8.956, 24.559], [6.351, 7.811, 24.138], [4.792, 2.654, 20.245], [1.07, 2.716, 20.759], [9.85, 7.815, 24.135], [4.498, 5.423, 20.875], [6.205, 8.156, 18.691], [6.348, 2.562, 24.131], [8.102, 5.149, 23.038], [4.6, 6.516, 24.515], [2.826, 0.237, 19.01], [7.929, 2.672, 20.241], [5.95, 2.494, 15.526], [2.757, 5.525, 18.882], [4.671, 6.959, 16.385], [1.396, 1.206, 10.831], [4.087, 1.254, 11.241], [9.267, 5.541, 14.371], [9.573, 7.498, 16.25], [8.454, 2.06, 10.984], [6.277, 0.261, 18.812], [1.279, 9.522, 17.086], [6.136, 0.161, 15.92], [6.951, 8.722, 12.197], [10.401, 1.369, 16.443], [7.134, 6.077, 13.302], [4.612, 7.962, 20.66], [3.336, 3.045, 14.93]]}, "structure_after_r2SCAN": {"cell_angstrom": [10.5, 10.5, 30.0], "elements": "O Si O Si O O O O O O Si O Si O O O O Si O Si O O O Si O O Si O O O O Si Si Si O O Si O Si O O O O O O O Si Si Si O Si O Si Si O Si O O O O Si O Si Si O O O O O O Si O O Hf O O O O O O O Hf O O Hf O O Hf Hf Hf Hf O O O O O Hf O O O O O Hf O Hf Hf Hf O Hf O Hf Hf O O O Hf O Hf Hf O O O O Hf O O O O O O Hf O O Hf O O Hf O O Hf Hf O O O O O Ba O Ba O Ba Ba O O Sr O Ba Sr O Ba", "tags": "1000110001011011010110111001100111110001110011100010011110000100000001001121121222111222111222112121122121211221121121122122122221122211211222111111111111111111", "positions_angstrom": [[0.684, 3.7, 9.973], [8.499, 0.38, 6.657], [6.005, 5.307, 8.249], [9.253, 5.872, 7.192], [6.383, 8.901, 9.535], [6.728, 3.68, 10.362], [2.183, 1.842, 8.438], [8.112, 10.235, 8.1], [0.698, 2.908, 6.518], [8.89, 8.55, 10.485], [9.8, 2.844, 7.365], [10.153, 6.05, 10.704], [1.021, 2.128, 9.581], [5.594, 0.103, 7.631], [3.95, 4.053, 12.274], [4.255, 9.122, 12.092], [1.512, 9.627, 8.106], [7.267, 8.287, 10.721], [10.091, 1.973, 8.701], [9.051, 6.969, 10.05], [4.231, 4.286, 9.738], [7.318, 10.379, 5.645], [6.539, 0.918, 9.988], [3.69, 5.05, 11.079], [5.865, 0.522, 12.919], [7.854, 5.862, 6.36], [1.434, 7.113, 6.343], [2.057, 7.698, 12.441], [2.845, 8.386, 10.048], [1.994, 0.681, 6.077], [9.397, 4.352, 7.731], [1.057, 7.937, 13.737], [2.042, 10.164, 15.624], [0.735, 4.9, 11.035], [0.782, 6.386, 14.296], [5.623, 8.859, 14.482], [5.011, 2.874, 6.442], [5.503, 6.865, 6.142], [4.252, 7.87, 6.15], [7.502, 6.643, 10.592], [4.34, 6.568, 11.405], [3.479, 10.023, 16.454], [9.069, 6.907, 8.456], [4.816, 9.271, 5.434], [-0.325, 8.687, 13.563], [2.182, 5.537, 10.811], [5.617, 4.281, 15.686], [2.5, 8.381, 8.498], [2.096, 2.129, 6.833], [8.59, 2.023, 6.635], [3.344, 7.911, 11.513], [5.71, 4.23, 5.861], [5.738, 3.947, 9.126], [-0.225, 5.097, 13.944], [5.93, 5.691, 14.952], [5.618, 9.43, 12.994], [0.473, 4.398, 12.549], [1.685, 7.072, 7.962], [0.053, 6.23, 6.224], [9.991, 10.393, 6.351], [1.025, 9.971, 6.576], [6.778, 3.9, 16.78], [6.66, 10.376, 8.813], [6.28, 5.552, 6.648], [3.852, 8.416, 7.617], [5.303, 1.534, 5.56], [3.381, 3.003, 6.408], [5.571, 2.79, 7.987], [1.128, 8.597, 5.748], [2.058, 8.697, 14.812], [5.718, 0.02, 6.008], [2.946, 6.941, 5.657], [1.984, 3.499, 18.207], [7.402, 9.934, 18.314], [5.613, 9.798, 22.098], [5.611, 5.797, 18.355], [0.326, 8.442, 20.027], [5.611, 4.551, 22.099], [9.146, 5.978, 18.193], [7.364, 4.225, 23.91], [7.363, 9.476, 23.911], [3.861, 5.665, 22.392], [2.125, 8.697, 18.287], [9.184, 0.744, 18.308], [9.13, 2.067, 19.785], [9.112, 9.799, 22.094], [0.37, 1.783, 23.857], [7.362, 10.914, 22.384], [0.358, 4.664, 18.663], [2.117, 2.096, 19.773], [7.506, 4.725, 18.447], [9.115, 1.824, 21.903], [3.864, 1.783, 23.857], [2.109, 4.552, 22.1], [4.153, 4.527, 16.491], [2.104, 0.994, 14.731], [3.863, 10.913, 22.385], [0.353, 0.71, 20.235], [0.36, 4.223, 23.918], [7.553, 10.267, 16.369], [0.031, 3.974, 15.062], [5.612, 7.075, 21.908], [2.112, 8.329, 23.489], [7.426, 5.918, 20.218], [2.112, 3.076, 23.484], [3.683, 4.763, 18.451], [9.112, 3.078, 23.485], [9.254, 3.446, 18.179], [0.393, 9.889, 18.532], [0.358, 9.476, 23.912], [0.362, 5.663, 22.392], [9.08, 7.367, 19.742], [3.891, 0.676, 20.259], [2.115, 1.829, 21.897], [7.377, 0.664, 20.191], [2.109, 7.349, 19.8], [3.858, 4.223, 23.913], [5.626, 7.316, 19.748], [3.816, 9.91, 18.538], [9.115, 4.548, 22.098], [7.355, 1.786, 23.855], [0.355, 5.922, 20.242], [0.368, 7.035, 23.861], [0.361, 10.915, 22.384], [7.338, 8.437, 19.875], [2.117, 7.079, 21.905], [2.111, 9.803, 22.102], [9.112, 7.075, 21.908], [7.364, 7.035, 23.863], [9.133, 8.698, 18.112], [5.644, 1.876, 19.832], [5.61, 1.825, 21.899], [3.863, 9.472, 23.911], [5.613, 8.327, 23.489], [4.08, 3.156, 19.585], [0.357, 3.235, 20.11], [9.112, 8.331, 23.487], [3.783, 5.904, 20.216], [5.54, 8.657, 18.069], [5.61, 3.078, 23.482], [7.364, 5.665, 22.39], [3.862, 7.032, 23.867], [2.115, 0.731, 18.402], [7.214, 3.175, 19.689], [5.362, 3.026, 14.711], [2.056, 6.01, 18.22], [4.163, 7.385, 15.962], [1.267, 1.307, 10.88], [4.113, 1.431, 11.226], [8.779, 5.536, 13.629], [8.444, 8.016, 15.267], [8.484, 1.903, 11.005], [5.561, 0.76, 18.18], [0.626, 10.146, 16.474], [5.494, 0.72, 15.52], [6.8, 8.578, 12.209], [9.543, 1.739, 15.951], [6.6, 5.371, 12.641], [3.899, 8.438, 20.018], [2.61, 3.413, 14.505]]}, "run_times": ["melt and quench of 2 cells with the learned potential PET-MAD, 64 runs (160 atoms): 3,698 to 8,943 s each on 4 vCPUs (AMD EPYC, Intel Xeon).", "r²SCAN relaxation, 128 runs (160 atoms): 133 to 767 s each on 16 vCPUs (AMD EPYC, Intel Xeon).", "HSE06 single point, 4 runs (160 atoms): 456 to 1,087 s each on 16 vCPUs (AMD EPYC, Intel Xeon)."]}